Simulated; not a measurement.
{"formula": "CrTiO3", "space_group": "P1", "property": "orbital make-up of the electronic states", "method": {"name": "r²SCAN+U (U = 1 eV on Cr and 1.4 eV on Ti), with Löwdin's projections of the states", "program": "our DFT code", "known_error": "In our tests on eleven compounds of Cr to Ni, VASP's U, which acts on other orbitals than our DFT code's, gave the d states 1 to 9 points more of the valence edge, in one made the lowest empty state another band's, and moved the d states' centre up by up to 0.4 eV and the anion's p down by up to 0.6 in the five where those were compared, while another choice of orbitals often changes a share by 10 to 60% of itself."}, "notes": ["Our DFT code projects the states on free atoms' orbitals, made orthogonal by Löwdin's method, and our own script averages over energy, so counts and shares are approximate.", "A shell's centre is the mean energy of the middle 80% of its filled states, over all its element's atoms, and its marks are the means around their 10% and 90% points. Its count includes its share of the bonds, so a formally empty shell has one too.", "What a shell has below the lowest energy that is counted, as in the 2s bands of N, O and F, is left out, so its count can be short.", "Energies are from the valence-band top, and states are counted down to −12 eV. A shell may have gaps between its marks, so its centre is a mean and needn't be a level. Weight in a distant band can pull a mark far out, and the centre too.", "The U lowers the filled states of the shell that it acts on and raises the empty ones, so these figures depend on its size.", "The shares of the highest filled and the lowest empty state are means over any states that are degenerate with them. Those within 0.3 eV can differ, since a flatter band nearby can outweigh that state.", "The rest of the states lies in shells that aren't named, such as most elements' outer s, or in no orbital, as between the atoms. Most metals' empty p shells aren't projected on, so their neighbours' counts and shares take in part of that weight.", "The remaining notes are on the crystal's structure and ground state.", "The crystal's structure is within 0.1 Å of space group P-1.", "In our tests on oxides, the gap in r²SCAN with a U missed measured ones by 0.5 eV on average, and was about as often too wide as too narrow.", "r²SCAN+U can choose the wrong magnetic order, or give one to a crystal that really has none.", "With a U, an order of the d orbitals can distort a crystal far more than it really does."], "caution": "The crystal's structure or ground state is in some doubt; see the notes after the results.", "structure": {"cell": {"a": 5.044, "b": 5.051, "c": 5.416, "alpha": 63.62, "beta": 63.24, "gamma": 60.21}, "sites": [["Cr", "1a", 0, 0, 0], ["Cr", "1a", 0.3109, 0.3073, 0.0706], ["Ti", "1a", 0.5062, 0.5144, 0.4756], ["Ti", "1a", 0.8122, 0.7907, 0.5949], ["O", "1a", 0.0923, 0.4006, 0.791], ["O", "1a", 0.2106, 0.92, 0.2779], ["O", "1a", 0.3939, 0.7096, 0.7894], ["O", "1a", 0.5988, 0.2077, 0.288], ["O", "1a", 0.7102, 0.1048, 0.7897], ["O", "1a", 0.9134, 0.6061, 0.2704]], "relaxed_in": "r²SCAN+U (U = 1 eV on Cr and 1.4 eV on Ti)", "starting_structure": "a calculated one from the Open Quantum Materials Database"}, "values": {"filled_shells": {"Cr 3d": {"electrons_per_atom": 4.1, "centre_eV": -3.77, "lower_mark_eV": -6.9, "upper_mark_eV": -1.9}, "Ti 3d": {"electrons_per_atom": 2.1, "centre_eV": -3.45, "lower_mark_eV": -6.9, "upper_mark_eV": -0.1}, "O 2p": {"electrons_per_atom": 5.0, "centre_eV": -5.2, "lower_mark_eV": -7.1, "upper_mark_eV": -3.2}}, "shares_within_0.3_eV_of_the_valence_band_top_percent": {"Ti 3d": 78, "O 2p": 12, "Cr 3d": 8, "the rest": 2}, "shares_within_0.3_eV_of_the_conduction_band_bottom_percent": {"Ti 3d": 57, "Cr 3d": 31, "O 2p": 7, "the rest": 4}, "shares_of_the_highest_filled_state_percent": {"Ti 3d": 81, "O 2p": 12, "Cr 3d": 6, "the rest": 2}, "shares_of_the_lowest_empty_state_percent": {"Ti 3d": 58, "Cr 3d": 31, "O 2p": 6, "the rest": 5}}, "ground_state": {"method": "r²SCAN+U", "program": "our DFT code", "energy_above_hull_meV_per_atom": 23, "magnetic_order": "antiferromagnetic"}, "notes_on_the_results": {"notes": ["The remaining notes are on the crystal's structure and ground state.", "The crystal's relaxation began in space group R-3 with 10 atoms in the primitive cell, and didn't keep that symmetry.", "The lowest calculated mixture of competing phases rests on the fitted energy of Cr, with which that metal's compounds are usually off by 0.1 eV for each of its atoms, and seldom by over 0.3. Alloys and other metal-rich compounds of Cr are left out in r²SCAN+U, and one of them might lower the mixture.", "The electrons with a U may settle in several states, and this is the lowest that a search found in this cell."]}, "run_times": {"this_property": ["Our DFT code, r²SCAN+U single point with density of states (20 atoms, 108 k-points, 1,092-point k-mesh for the density of states, spin-polarised): 11 min on 16 vCPUs (AMD EPYC)."]}}